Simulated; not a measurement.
{"formula": "Y2HfS5", "space_group": "Pnma", "property": "Bader charges", "method": {"name": "r²SCAN, with Bader's analysis of the density", "program": "our DFT code", "known_error": "In our tests on over 100 crystals, our DFT code's and VASP's mean charges of an element differed by 0.01 e in the median, and by about 0.3 e at most, in perchlorates, where our DFT code's match a calculation with all the electrons."}, "notes": ["Sites are numbered by element in the order of the structure's list, and are given only where an element's atoms differ by 0.05 e or more.", "A Bader charge is not an oxidation state: in a salt it's usually smaller, and in an alloy it also counts how the atoms share the space.", "Our own script averages the atoms' charges, and gives any maximum of the density on a bond between two like atoms of a non-metal or metalloid to those atoms.", "The values leave out spin–orbit coupling.", "The remaining notes are on the crystal's structure and ground state.", "The gap in r²SCAN is typically 20 to 30% too narrow, by our tests."], "structure": {"cell": {"a": 11.546, "b": 7.736, "c": 7.257}, "sites": [["Y", "8d", 0.1788, 0.0026, 0.0217], ["Hf", "4c", 0.4946, 0.25, 0.0749], ["S", "4c", 0.2069, 0.25, 0.3109], ["S", "4c", 0.3192, 0.25, 0.8326], ["S", "4c", 0.4965, 0.25, 0.4466], ["S", "8d", 0.0933, 0.0357, 0.6602]], "relaxed_in": "r²SCAN", "starting_structure": "a measured one from the Crystallography Open Database"}, "values": {"mean_charges_e": {"Y": 2.03, "Hf": 2.25, "S": -1.26}, "charges_of_unlike_sites_e": {"S1": -1.31, "S2": -1.31, "S3": -1.29, "S4": -1.21}, "mean_basin_volumes_Å3": {"Y": 14.2, "Hf": 12.1, "S": 24.3}}, "ground_state": {"method": "r²SCAN", "program": "our DFT code", "energy_above_hull_meV_per_atom": 12, "magnetic_order": "none"}, "run_times": {"this_property": ["Our DFT code, r²SCAN single point with Bader charges (32 atoms, 72 k-points): 12 s on 16 vCPUs (AMD EPYC)."]}}